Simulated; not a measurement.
{"formula": "HfRhPtGa", "space_group": "I-4m2", "property": "orbital make-up of the electronic states", "method": {"name": "r²SCAN, with Löwdin's projections of the states", "program": "our DFT code", "known_error": "In our tests on 61 crystals, our DFT code and VASP agreed within 0.05 eV on a centre and 1 point on a share nine times in ten, but another choice of orbitals often changes a share by 10 to 60% of itself, and typically moves a centre by 0.1 eV, or by 0.3 for an early metal's d and 0.7 for a metal's p."}, "notes": ["Our DFT code projects the states on free atoms' orbitals, made orthogonal by Löwdin's method, and our own script averages over energy, so counts and shares are approximate.", "A shell's centre is the mean energy of the middle 80% of its filled states, over all its element's atoms, and its marks are the means around their 10% and 90% points. Its count includes its share of the bonds, so a formally empty shell has one too.", "Energies are from the Fermi level, and states are counted down to −12 eV, or −17 for Hf 5d, Ga 4s and Ga 4p. A shell may have gaps between its marks, so its centre is a mean and needn't be a level. Weight in a distant band can pull a mark far out, and the centre too.", "Densities of states are of both spins, and are converged to about 5%, except beside narrow peaks and in dips. Those at the Fermi level are averaged over about 0.1 eV, so beside a steep edge they take in its tail.", "The rest of the states lies in shells that aren't named, such as most elements' outer s, or in no orbital, as between the atoms. Most metals' empty p shells aren't projected on, so their neighbours' counts and shares take in part of that weight.", "These states are calculated without spin–orbit coupling, which would split Hf 5d and Pt 5d."], "values": {"filled_shells": {"Hf 5d": {"electrons_per_atom": 3.0, "centre_eV": -3.71, "lower_mark_eV": -7.0, "upper_mark_eV": -1.0}, "Rh 4d": {"electrons_per_atom": 8.3, "centre_eV": -3.15, "lower_mark_eV": -5.5, "upper_mark_eV": -1.8}, "Pt 5d": {"electrons_per_atom": 8.8, "centre_eV": -4.5, "lower_mark_eV": -5.9, "upper_mark_eV": -2.4}, "Ga 4s": {"electrons_per_atom": 1.1, "centre_eV": -7.74, "lower_mark_eV": -9.6, "upper_mark_eV": -2.4}, "Ga 4p": {"electrons_per_atom": 2.4, "centre_eV": -4.14, "lower_mark_eV": -6.9, "upper_mark_eV": -1.0}}, "states_at_the_fermi_level_per_eV_per_atom": 0.12, "mean_states_per_eV_per_atom_in_ranges_from_the_fermi_level": {"−1.5 to 0 eV": 0.29, "−0.3 to 0 eV": 0.15, "0 to 0.3 eV": 0.2, "0 to 1.5 eV": 0.53}, "shares_at_the_fermi_level_percent": {"Hf 5d": 27, "Rh 4d": 27, "Ga 4p": 22, "Pt 5d": 16, "the rest": 8}, "states_at_the_fermi_level_per_eV_per_atom_of_its_element": {"Hf 5d": 0.13, "Rh 4d": 0.13, "Pt 5d": 0.076, "Ga 4s": 0.002, "Ga 4p": 0.1}}, "structure": {"cell": {"a": 4.076, "c": 7.56}, "sites": [["Hf", "2a", 0, 0, 0], ["Rh", "2c", 0, 0.5, 0.25], ["Pt", "2d", 0, 0.5, 0.75], ["Ga", "2b", 0, 0, 0.5]], "relaxed_in": "r²SCAN", "starting_structure": "a calculated one from the Alexandria database"}, "ground_state": {"method": "r²SCAN", "program": "our DFT code", "energy_above_hull_meV_per_atom": 53, "magnetic_order": "none"}, "notes_on_the_results": {"notes": ["Within 1.5 eV of the Fermi level the density of states, per eV and atom and averaged over about 0.1 eV, is highest (1.26) at +0.40 eV. It stays above half of that from +0.28 to +0.62 eV. Within 1.5 eV of the Fermi level it is lowest (0.10) at +0.05 eV."]}, "run_times": {"this_property": ["Our DFT code, r²SCAN single point with density of states (4 atoms, 10×10×10 k-mesh, 18×18×18 k-mesh for the density of states): 50 s on 4 vCPUs (AMD EPYC)."]}}